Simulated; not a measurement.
{"formula": "Mg2NiCu3", "space_group": "R-3m", "property": "surface energy and work function", "of": {"face": "(0 0 0 1)", "terminations": ["half a plane of Mg, with Ni at 0.48 Å beneath it as cut", "half a plane of Mg, with 3 Cu at 1.54 Å beneath it as cut"]}, "method": {"name": "r²SCAN on a slab", "program": "dft", "known_error": "In our r²SCAN tests, work functions were 0.2 eV too low on average and up to 0.7 (37 faces of 16 crystals), and five elements' mean surface energies within 21% of measurement; compounds' are untested."}, "notes": ["The slab has no spin, so any moment that Ni would take up at the face is left out.", "The surface stress is rough: in our test on one face of a metal, it went from 0.8 to 1.9 N/m with the mesh and the thickness.", "The cut leaves half of one plane on each side, and a face that ends in a whole plane can have very different values.", "The cut breaks 36.8 Mg–Cu (2.86 to 2.87 Å), 14.7 Ni–Cu (2.46 Å), 9.8 Mg–Mg (2.96 to 3.08 Å) and 7.4 Mg–Ni (2.84 Å) bonds per nm², for the two new faces together.", "The slab's two sides differ, so its energy and stress are their means, and any pair of numbers is in the order of the terminations.", "The slab is bare and stoichiometric. A learned potential (PET-OMat) chose its cut and starting positions, from which r²SCAN relaxed it, with its middle held. A reconstruction may have been missed, and no other thickness was tried."], "values": {"mean_surface_energy_J_per_m2": 1.56, "work_function_eV": [3.84, 3.75], "mean_tensile_surface_stress_averaged_over_directions_N_per_m": 0.6, "outer_atoms_move_out_from_slab_middle_A": [{"Mg": -0.12}, {"Mg": -0.22}]}, "structure": {"cell": {"a": 4.852, "c": 12.1}, "sites": [["Mg", "6c", 0, 0, 0.3728], ["Ni", "3a", 0, 0, 0], ["Cu", "9d", 0.5, 0, 0.5]], "relaxed_in": "r²SCAN", "starting_structure": "a calculated one from the Alexandria database", "slab": {"atoms": 48, "thickness_A": 16.1, "surface_cell": {"a": 4.85, "b": 8.4, "gamma": 90.0}}}, "ground_state": {"method": "r²SCAN", "program": "dft", "energy_above_hull_meV_per_atom": 0, "magnetic_order": "none"}, "notes_on_the_results": {"notes": ["Another cut of this face gives 1.51 J/m², as the mean of its two sides."]}, "run_times": {"this_property": ["The learned potential PET-OMat, first guess at the structure, which DFT may not use (6 atoms): 9 s on 4 vCPUs (AMD EPYC).", "The learned potential PET-OMat, screening and relaxations of candidate slabs, 4 runs (at most 112 atoms): from 41 s (1 face) to 3.5 min (12 faces) on 16 vCPUs, summing to 5.8 min.", "r²SCAN relaxation in a fixed cell, 8 runs (cell with vacuum): from 20 s (24 atoms, 64 k-points, 4 steps) to 4.6 min (48 atoms, 40 k-points, 4 steps) on 16 vCPUs, summing to 16 min.", "r²SCAN single point, 13 runs: from 20 s (24 atoms, 144 k-points, cell with vacuum) to 5.1 min (60 atoms, 64 k-points, cell with vacuum) on 16 vCPUs, summing to 21 min.", "r²SCAN single point, 3 runs (6 atoms): from 55 s (2,448 k-points) to 87 s (2,508 k-points) on 4 vCPUs (Intel Xeon), summing to 3.8 min.", "Together these used 12 vCPU-hours.", "These runs were for 8 cuts of its faces together."]}}